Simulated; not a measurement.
{"material": "InAs/CdSe on CdSe(110)", "family": "junctions between semiconductors of different families", "design": {"substrate": "CdSe", "face": "110", "first": "InAs", "second": "CdSe"}, "junction": "InAs/CdSe on CdSe(110)", "substrate": "CdSe", "face": "110", "method": "VASP. Each layer is strained to the substrate's lattice and relaxed in r²SCAN+rVV10. Its band edges are HSE06's, plus the shift that spin–orbit coupling gives the valence edge in r²SCAN. A superlattice of the two, relaxed in r²SCAN, lines them up. An alloy's conduction edge is the centre of its lowest unfolded valley.", "check_against_measurements": {"summary": "Against 14 measured junctions between families, the barrier for holes missed by 0.38 eV on average and by up to 0.75. Ten have germanium or its tin alloy as one side, six of them from one laboratory, and all ten steps came out too large in size. Only two join a III–V to a II–VI, and both came out about 0.2 eV too small. The other two, with silicon and copper chloride, came out 0.6 eV too small, and silicon-rich layers were left out of these rules after that was seen. Ten were measured on (001), where the offset depends on the interface's make-up, and all were calculated on (110). Barriers for electrons missed by 0.34 on average, their changes were no better than predicting none, and the gaps weren't scored.", "properties": {"barrier for holes": {"bar": "missed, with values 0.38 eV off on average against a bar of 0.34, though its error in a change is 0.17 where predicting no change has 0.49", "least_change_taken_as_resolved": "0.65 eV"}}, "failed": {"barrier for electrons": "an error in a change of 0.34 eV, against a bar of 0.17 and 0.33 for predicting no change"}}, "limits": "The atoms are at rest and the interfaces abrupt. Each layer is taken as coherent and uniform, whether or not it could be grown so. This method's gaps are mostly too small, by up to about 0.3 eV in cubic III–V compounds, 0.5 in cubic II–VI ones and 0.9 in ZnO, so it can close a narrow gap that is really open. Real interfaces between families mix and dope each other, which is left out.", "definition": "A barrier is the step in energy that a carrier meets in passing from the first layer into the second, as the mean of the superlattice's two interfaces. For electrons it is the second layer's conduction edge less the first's, and for holes the first layer's valence edge less the second's.", "barriers_eV": {"HSE06": {"electrons": 0.316, "holes": 0.848}, "HSE06 with spin–orbit coupling": {"electrons": 0.316, "holes": 0.828}}, "alignment_as_calculated": "of type I, with both carriers in the first layer, though its smaller barrier is near enough to zero for the method's error to change the type", "first_layer": {"material": "InAs", "cell": "four atoms", "unstrained_a_by_Vegards_law_A": 6.086, "mean_strain_in_plane_percent": 0.48, "strain_along_growth_axis_percent": -0.32, "mean_tensile_stress_in_plane_GPa": 0.6, "mean_bond_lengths_A": {"In–As": 2.641}, "band_gap_eV": {"HSE06": 0.34, "HSE06 with spin–orbit coupling": 0.244}, "HSE06_valleys_above_conduction_edge_eV": {"Γ": [0.0], "L": [1.18, 1.18, 1.24, 1.24], "X": [1.78, 1.78, 1.79], "Δ": [1.84, 1.84, 1.86]}, "r2SCAN_splitting_of_top_two_valence_bands_eV": 0.04, "structure_before_relaxing": {"cell_A": [[4.324, 0.0, 0.0], [0.0, 6.115, 0.0], [0.0, 0.0, 4.291]], "symbols": ["In", "As", "In", "As"], "positions_A": [[0.0, 0.0, 1.073], [0.0, 1.529, 3.218], [2.162, 3.058, 3.218], [2.162, 4.586, 1.073]]}, "structure_after_relaxing": {"cell_A": [[4.324, 0.0, 0.0], [0.0, 6.115, 0.0], [0.0, 0.0, 4.29]], "symbols": ["In", "As", "In", "As"], "positions_A": [[-0.0, -0.003, 1.072], [0.0, 1.532, 3.217], [2.162, 3.055, 3.217], [2.162, 4.589, 1.072]]}}, "second_layer": {"material": "CdSe", "cell": "four atoms", "unstrained_a_by_Vegards_law_A": 6.115, "mean_strain_in_plane_percent": 0.0, "strain_along_growth_axis_percent": 0.0, "mean_tensile_stress_in_plane_GPa": -0.0, "mean_bond_lengths_A": {"Cd–Se": 2.648}, "band_gap_eV": {"HSE06": 1.504, "HSE06 with spin–orbit coupling": 1.387}, "HSE06_valleys_above_conduction_edge_eV": {"Γ": [0.0], "L": [1.85, 1.85, 1.85, 1.85], "X": [2.48, 2.48, 2.48], "Δ": [2.58, 2.58, 2.58]}, "r2SCAN_splitting_of_top_two_valence_bands_eV": 0.0, "structure_before_relaxing": {"cell_A": [[4.324, 0.0, 0.0], [0.0, 6.115, 0.0], [0.0, 0.0, 4.324]], "symbols": ["Cd", "Se", "Cd", "Se"], "positions_A": [[0.0, 0.0, 1.081], [0.0, 1.529, 3.243], [2.162, 3.058, 3.243], [2.162, 4.586, 1.081]]}, "structure_after_relaxing": {"cell_A": [[4.324, 0.0, 0.0], [0.0, 6.115, 0.0], [0.0, 0.0, 4.324]], "symbols": ["Cd", "Se", "Cd", "Se"], "positions_A": [[0.0, 0.0, 1.081], [0.0, 1.529, 3.243], [2.162, 3.058, 3.243], [2.162, 4.586, 1.081]]}}, "superlattice_before_relaxing": {"cell_A": [[4.324, 0.0, 0.0], [0.0, 6.115, 0.0], [0.0, 0.0, 34.455]], "symbols": ["In", "As", "In", "As", "In", "As", "In", "As", "In", "As", "In", "As", "In", "As", "In", "As", "Cd", "Se", "Cd", "Se", "Cd", "Se", "Cd", "Se", "Cd", "Se", "Cd", "Se", "Cd", "Se", "Cd", "Se"], "positions_A": [[0.0, 6.112, 1.072], [0.0, 1.532, 3.217], [2.162, 3.055, 3.217], [2.162, 4.589, 1.072], [0.0, 6.112, 5.362], [0.0, 1.532, 7.507], [2.162, 3.055, 7.507], [2.162, 4.589, 5.362], [0.0, 6.112, 9.652], [0.0, 1.532, 11.797], [2.162, 3.055, 11.797], [2.162, 4.589, 9.652], [0.0, 6.112, 13.942], [0.0, 1.532, 16.087], [2.162, 3.055, 16.087], [2.162, 4.589, 13.942], [0.0, 0.0, 18.241], [0.0, 1.529, 20.403], [2.162, 3.058, 20.403], [2.162, 4.586, 18.241], [0.0, 0.0, 22.565], [0.0, 1.529, 24.726], [2.162, 3.058, 24.726], [2.162, 4.586, 22.565], [0.0, 0.0, 26.888], [0.0, 1.529, 29.05], [2.162, 3.058, 29.05], [2.162, 4.586, 26.888], [0.0, 0.0, 31.212], [0.0, 1.529, 33.374], [2.162, 3.058, 33.374], [2.162, 4.586, 31.212]]}, "superlattice_after_relaxing": {"cell_A": [[4.324, 0.0, 0.0], [0.0, 6.115, 0.0], [0.0, 0.0, 34.455]], "symbols": ["In", "As", "In", "As", "In", "As", "In", "As", "In", "As", "In", "As", "In", "As", "In", "As", "Cd", "Se", "Cd", "Se", "Cd", "Se", "Cd", "Se", "Cd", "Se", "Cd", "Se", "Cd", "Se", "Cd", "Se"], "positions_A": [[-0.0, 6.114, 1.156], [-0.0, 1.633, 3.217], [2.162, 3.154, 3.217], [2.162, 4.638, 1.053], [-0.0, 6.199, 5.358], [-0.0, 1.62, 7.504], [2.162, 3.139, 7.512], [2.162, 4.678, 5.37], [0.0, 6.197, 9.647], [0.0, 1.62, 11.789], [2.162, 3.142, 11.801], [2.162, 4.677, 9.656], [0.0, 6.212, 13.942], [0.0, 1.581, 16.106], [2.162, 3.057, 16.003], [2.162, 4.69, 13.943], [0.0, -0.008, 18.176], [0.0, 1.432, 20.412], [2.162, 2.959, 20.401], [2.162, 4.519, 18.237], [0.0, -0.085, 22.576], [0.0, 1.449, 24.733], [2.162, 2.978, 24.721], [2.162, 4.501, 22.554], [0.0, -0.079, 26.895], [0.0, 1.443, 29.062], [2.162, 2.973, 29.039], [2.162, 4.506, 26.882], [-0.0, -0.099, 31.214], [-0.0, 1.461, 33.378], [2.162, 3.05, 33.439], [2.162, 4.49, 31.203]]}, "run_times": ["r²SCAN+rVV10 relaxation of a strained layer in VASP, 2 runs (4 atoms): 78 to 97 s each on 16 vCPUs (Intel Xeon).", "r²SCAN and HSE06 levels of a strained layer in VASP, 2 runs (4 atoms): 154 to 174 s each on 16 vCPUs (AMD EPYC).", "r²SCAN levels of a strained layer, without and with spin–orbit coupling, in VASP, 2 runs (4 atoms): 60 to 64 s each on 16 vCPUs (AMD EPYC).", "r²SCAN relaxation of the superlattice in VASP (32 atoms): 1,199 s on 16 vCPUs (AMD EPYC)."]}